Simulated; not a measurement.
{"formula": "Ta5Si3", "space_group": "I4/mcm", "property": "core-level shift in X-ray photoemission", "of": {"line": "Si 2p", "reference": "silicon, in space group 227"}, "method": {"name": "r²SCAN without spin–orbit coupling, with a core electron lifted to the Fermi level on one atom in a supercell of 48 atoms, and the valence electrons relaxed (ΔSCF). Our own script subtracts the reference crystal's result", "program": "VASP 6.6.1, with our DFT code and pydefect 0.10.1 for a charged supercell's images", "known_error": "In our tests on 43 lines of metals it missed the measured shifts by 0.3 eV on average, and Pd's and Pt's in intermetallics were about 0.6 too high."}, "notes": ["The reference is counted from its valence band's top, so the shift is higher than it would be from its Fermi level, by up to its gap. The reference's hole is corrected for its periodic images, and that is subtracted with it.", "The sites of Si are numbered as the structure lists them, and a value without a site is the mean over its atoms.", "A positive shift is a higher binding energy than the reference's. The initial-state part is from the level's depth in the ground state, and the screening part is positive where the hole is screened less well than in the reference. Satellites, vibrations and surfaces are left out.", "The level's depth is from the crystal's own cell, and the screening part from two runs of the supercell with the same settings, with the hole and without. There the hole's atom is a species of its own, and the others may have softer PAW files.", "The reference was calculated at its measured structure.", "The remaining notes are on the crystal's structure and ground state.", "A real form can lie above another if it is made at high pressure or temperature. DFT can also misrank two forms, as r²SCAN puts rutile above anatase, and hcp Co above bcc."], "caution": "The crystal's structure or ground state is in some doubt; see the notes after the results.", "values": {"binding_energy_from_the_fermi_level_eV": 98.79, "binding_energy_shift_eV": 0.0, "initial_state_part_eV": 0.16, "screening_part_eV": -0.15, "binding_energy_from_the_fermi_level_by_site_eV": {"Si1": 98.94, "Si2": 98.72}, "binding_energy_shift_by_site_eV": {"Si1": 0.15, "Si2": -0.07}, "initial_state_part_by_site_eV": {"Si1": 0.25, "Si2": 0.11}, "screening_part_by_site_eV": {"Si1": -0.1, "Si2": -0.18}, "counted_from": "the Fermi level", "reference_counted_from": "the valence band's top"}, "structure": {"cell": {"a": 9.957, "c": 5.094}, "sites": [["Ta", "4b", 0, 0.5, 0.25], ["Ta", "16k", 0.0751, 0.2198, 0], ["Si", "4a", 0, 0, 0.25], ["Si", "8h", 0.1653, 0.6653, 0]], "relaxed_in": "r²SCAN", "starting_structure": "a measured one from the Crystallography Open Database"}, "ground_state": {"method": "r²SCAN", "program": "our DFT code", "energy_above_hull_meV_per_atom": 53, "magnetic_order": "none"}, "notes_on_the_results": {"notes": ["The remaining notes are on the crystal's structure and ground state.", "The crystal lies 53 meV per atom above another structure of this formula, a measured one (COD 1528331) in space group I4/mcm too but with its atoms arranged differently.", "Spin–orbit coupling takes the ground state's density of states at the Fermi level from 0.42 to 0.33 per eV per atom."]}, "run_times": {"this_property": ["Our DFT code, r²SCAN DFPT permittivity and Born charges with their ground state (2 atoms, 9×9×9 k-mesh, further k-points of its own for the field's response): 3 s on 4 vCPUs (AMD EPYC).", "pydefect, image-charge correction: 2 s on 4 vCPUs (AMD EPYC).", "Its runs, timed or not, include those on its reference."]}}